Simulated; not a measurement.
{"formula": "Sr2CaTeO6", "space_group": "R-3", "property": "elastic stiffness", "method": {"name": "r²SCAN, from the stresses under small strains with the atoms relaxed, at 0 K", "program": "dft", "known_error": "In our tests of r²SCAN on semiconductors and insulators without moments, the bulk modulus was typically 6% from the measured one (167 crystals), and the shear modulus 4%, mostly too high (57)."}, "notes": ["The values leave out spin–orbit coupling.", "The remaining notes are on the crystal's structure and ground state.", "The gap in r²SCAN is typically 20 to 30% too narrow, by our tests."], "caution": "Some of these results are doubtful; see the notes after them.", "structure": {"cell": {"a": 5.869, "c": 14.03}, "sites": [["Sr", "6c", 0, 0, 0.2542], ["Ca", "3a", 0, 0, 0], ["Te", "3b", 0, 0, 0.5], ["O", "18f", 0.0339, 0.4475, 0.2457]], "relaxed_in": "r²SCAN", "starting_structure": "a calculated one from the Open Quantum Materials Database"}, "values": {"bulk_modulus_GPa": null, "shear_modulus_GPa": null, "young_modulus_GPa": null, "poisson_ratio": null, "elastically_stable": null, "elastic_constants_GPa": null, "density_g_per_cm3": 5.22}, "ground_state": {"method": "r²SCAN", "program": "dft", "energy_above_hull_meV_per_atom": 7, "magnetic_order": "none"}, "notes_on_the_results": {"notes": ["A strain of about 1% moves atoms by up to 0.22 Å, too far for the stresses to be taken as linear in it, so there are no reliable elastic constants. The crystal is very soft along that motion, or unstable. Atoms of the site O move furthest, one of them roughly along [011], under the strain ε₁ = −1% (x along a and y in the plane of a and b).", "A linear fit to the stresses all the same gives, in GPa, C₁₁ = 141, C₁₂ = 104, C₁₃ = 97.7, C₃₃ = 165, C₄₄ = 32.6, C₁₄ = −24.0, C₁₅ = 26.4 (atoms relaxed under strains of about 1%, x along a and y in the plane of a and b). By those the crystal would be mechanically unstable, but such a fit can't show that it is. These numbers may be far off, and don't count as results.", "The remaining notes are on the crystal's structure and ground state.", "The crystal lies 7 meV per atom above another structure of this formula, a measured one (COD 1536761) in space group P2_1/c."]}, "run_times": {"this_property": ["r²SCAN relaxation in a fixed cell for the elastic constants, 4 runs (10 atoms, 5×5×5 k-mesh): from 12 s (5 steps) to 16 s (6 steps) on 16 vCPUs (AMD EPYC), summing to 59 s."]}}